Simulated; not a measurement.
{"formula": "V4Co5As5", "space_group": "I-4", "property": "relaxed structure and formation energy", "method": {"name": "r²SCAN", "program": "dft", "known_error": "On compounds other than oxides and halides in our tests, it missed measured formation enthalpies by 0.06 eV per atom and volumes by 1.6% on average. Its competing phases and elements may have used any of our builds. Put on one zero, their energies agreed within 0.13 meV per atom in nine of ten, but about one magnetic run in fifty ended in another state."}, "notes": ["A learned potential took the relaxation's first steps, and DFT finished it. No distortion of lower symmetry was looked for, except any that an order of spins or orbitals brings, so the crystal may be unstable against one.", "The hull is built from a list of measured and predicted phases of these elements, in the same method. Most of those were relaxed by a learned potential and then loosely by DFT, which in a few left the potential's cell as it was.", "In our tests the cohesive energies of 22 transition metals missed by 0.4 eV per atom on average, and a compound carries its elements' errors in proportion.", "A label such as Co1 counts that element's sites, in the structure's order.", "The formation energy is relative to bcc V, ferromagnetic fcc Co (lower in r²SCAN than its usual form) and black As (not its usual form).", "Our list of phases has no other structure of this formula, so none was compared.", "r²SCAN puts the magnetic metals Cr, Fe and Co too low in energy beside many of their compounds, so one that has been made can seem unstable, most of all where that element is among its competing phases. In our tests, the formation energies of CoSb, Co₂P, Zr₂Co, HfCo₂, FeGe, FeSi and Cr₃Si lay about 0.1 to 0.2 eV per atom above measured ones, but those of Pt's alloys with Cr or Fe (CrPt₃, FePt, FePt₃ and Fe₃Pt) lay about as far below."], "values": {"formation_energy_eV_per_atom": -0.444, "energy_above_hull_meV_per_atom": 0, "cohesive_energy_eV_per_atom": 4.49, "band_gap_eV": 0.9, "gap_is_direct": false, "least_direct_gap_eV": 1.05, "density_g_per_cm3": 7.24, "volume_Å3_per_atom": 14.31, "magnetic_order": "none", "dimensions_of_bonding": 3, "is_polar": false, "nearest_neighbours_Å": {"V–Co": 2.28, "Co–As": 2.31}, "neighbours": {"V": "4 Co at 2.28 to 2.37 Å and 6 As at 2.69 to 2.82 Å", "Co1": "4 V at 2.37 Å and 4 As at 2.39 Å [CoAs₄ tetrahedron]", "Co2": "3 V (1 at 2.28, 1 at 2.30 and 1 at 2.32 Å) and 4 As at 2.31 to 2.39 Å [CoAs₄ tetrahedron, angles 102 to 115°]", "As1": "4 Co at 2.39 Å and 4 V at 2.70 Å", "As2": "4 Co at 2.31 to 2.39 Å and 5 V at 2.69 to 2.82 Å"}, "shortest_distances_of_other_pairs_Å": {"Co–Co": 3.73, "V–V": 3.82}, "lowest_mixture_of_other_formulas": [{"formula": "VAs", "space_group": "Cmcm", "share_of_atoms": 0.571, "formation_energy_eV_per_atom": -0.658, "structure_is_from": "the Materials Project"}, {"formula": "Co", "share_of_atoms": 0.321}, {"formula": "CoAs2", "space_group": "P2_1/c", "share_of_atoms": 0.107, "formation_energy_eV_per_atom": -0.277, "structure_is_from": "the Materials Project"}], "energy_above_that_mixture_meV_per_atom": -39}, "structure": {"cell": {"a": 8.567, "c": 5.46}, "sites": [["V", "8g", 0.0986, 0.201, 0.2541], ["Co", "2a", 0, 0, 0], ["Co", "8g", 0.1066, 0.7109, 0.4824], ["As", "2c", 0, 0.5, 0.25], ["As", "8g", 0.0922, 0.2115, 0.7551]], "relaxed_in": "r²SCAN", "before_relaxation": {"source": "a calculated one from the Open Quantum Materials Database", "space_group": "I-4", "cell": {"a": 8.615, "c": 5.488}, "sites": [["V", "8g", 0.0985, 0.201, 0.254], ["Co", "2a", 0, 0, 0], ["Co", "8g", 0.1068, 0.7111, 0.4819], ["As", "2c", 0, 0.5, 0.25], ["As", "8g", 0.0916, 0.212, 0.7555]]}}, "notes_on_the_results": {"notes": ["Through its 6 As, V shares faces with 4 Co, edges with 9 V, and corners with 5 V (V–As–V 175 to 179°) and 12 Co. Through its 4 As, Co1 shares faces with 4 V, and corners with 8 V and 12 Co (Co–As–Co 105 to 109°). Through its 4 As, Co2 shares faces with 3 V, and corners with 10 V and 12 Co (Co–As–Co 105 to 121°).", "The relaxed crystal is itself among the listed phases, one from OQMD.", "No moments survive from a start with parallel spins.", "The band gap is indirect, from a point near k = (0, 0, 0.58) to the zone-boundary point k = (0.5, 0.5, 0). The least direct gap lies at the zone-boundary point k = (0.5, 0.5, 0). Here k is in the reciprocal axes of the conventional cell.", "At its size, the gap in r²SCAN is typically 20 to 40% too narrow, by our tests, and can be under half the real one."]}, "run_times": {"relaxation_and_ground_state": ["The learned potential PET-OMat, first guess at the structure, which DFT may not use (14 atoms): 11 s on 4 vCPUs (AMD EPYC).", "r²SCAN single point, 2 runs (14 atoms): 30 s (45 k-points, spin-polarised) and 34 s (180 k-points) on 4 vCPUs (AMD EPYC).", "r²SCAN relaxation (14 atoms, 45 k-points, 5 steps): 20 s on 4 vCPUs (AMD EPYC).", "r²SCAN single point with band energies (14 atoms, 108 k-points, bands at 108 k-points): 21 s on 16 vCPUs (AMD EPYC).", "r²SCAN single point with band energies (14 atoms, 108 k-points, bands at 20 k-points): 28 s on 4 vCPUs (AMD EPYC).", "Together these used 14 vCPU-minutes."]}}